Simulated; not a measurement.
{"formula": "NaSrRhH6", "space_group": "F-43m", "property": "phonon spectrum", "method": {"name": "harmonic phonons by finite displacements in r²SCAN", "program": "The DFT code for the forces and phonopy 4.13 for the interpolation, with our own scripts for the force constants and sums", "known_error": "In our tests of r²SCAN on insulators without moments, the highest optical frequency at Γ, without any longitudinal shift, was typically 1.3% from the measured one (91 crystals) and the entropy at 298 K 1.2% (62), with nine in ten within about 6 and 4%, but one soft polar mode was 30% too low."}, "notes": ["The force constants are from frozen waves at 8 distinct wavevectors, on a superlattice that is at least 21 Å across.", "The LO–TO splitting is from Born charges and ε∞ found by perturbation theory with r²SCAN.", "The sums over the modes are given whether or not the crystal survives to each temperature, and leave out anharmonicity and thermal expansion.", "An instability between the calculated wavevectors could be missed, as could a weak one to a uniform strain.", "The Debye temperature is that of a Debye spectrum with the same mean frequency, and can lie far from the usual one, which rests on the sound waves.", "The dispersion's lines are in the reciprocal axes of the conventional cell, and run from Γ up to the wave that doubles the primitive cell. At ζ = 0 the longitudinal modes have their shift for that direction.", "The remaining notes are on the crystal's structure and ground state.", "The gap in r²SCAN is typically 20 to 30% too narrow, by our tests."], "structure": {"cell": {"a": 7.435}, "sites": [["Na", "4a", 0, 0, 0], ["Sr", "4b", 0.5, 0.5, 0.5], ["Rh", "4c", 0.25, 0.25, 0.25], ["H", "24g", 0.0272, 0.25, 0.25]], "relaxed_in": "r²SCAN", "starting_structure": "a calculated one, made by putting other elements into a structure from the Materials Project or the Crystallography Open Database and relaxing it with the learned potential PET-OMat"}, "values": {"has_imaginary_modes": false, "highest_frequency_cm-1": 1930, "optical_frequencies_at_gamma_cm-1": [143, 143, 143, 151, 151, 151, 406, 406, 406, 802, 802, 802, 870, 870, 870, 944, 944, 944, 1594, 1594, 1594, 1909, 1909, 1930], "frequencies_at_zone_boundary_cm-1": {"L": [71, 71, 132, 137, 137, 146, 146, 149, 169, 420, 435, 435, 793, 793, 808, 868, 875, 875, 940, 940, 952, 1551, 1551, 1686, 1916, 1916, 1926], "X": [84, 84, 103, 127, 127, 152, 155, 155, 196, 414, 449, 449, 792, 792, 800, 872, 872, 874, 943, 943, 946, 1589, 1589, 1602, 1909, 1922, 1929]}, "dispersion_cm-1": {"(ζ, 0, 0)": {"ζ = 0": [0, 0, 0, 143, 143, 147, 151, 151, 209, 406, 406, 406, 803, 803, 806, 870, 870, 870, 944, 944, 944, 1594, 1594, 1672, 1909, 1909, 1930], "ζ = 1/2": [55, 55, 94, 132, 137, 137, 152, 152, 206, 410, 427, 427, 798, 798, 804, 871, 871, 872, 944, 944, 945, 1592, 1592, 1640, 1909, 1919, 1927], "ζ = 1": [84, 84, 103, 127, 127, 152, 155, 155, 196, 414, 449, 449, 792, 792, 800, 872, 872, 874, 943, 943, 946, 1589, 1589, 1602, 1909, 1922, 1929]}, "(ζ, ζ, 0)": {"ζ = 0": [0, 0, 0, 143, 143, 147, 151, 151, 209, 406, 406, 406, 803, 803, 806, 870, 870, 870, 944, 944, 944, 1594, 1594, 1672, 1909, 1909, 1930], "ζ = 1/2": [74, 79, 113, 132, 133, 142, 148, 154, 186, 422, 434, 434, 793, 798, 802, 870, 873, 875, 940, 944, 948, 1551, 1594, 1655, 1916, 1917, 1926], "ζ = 1": [84, 84, 103, 127, 127, 152, 155, 155, 196, 414, 449, 449, 792, 792, 800, 872, 872, 874, 943, 943, 946, 1589, 1589, 1602, 1909, 1922, 1929]}, "(ζ, ζ, ζ)": {"ζ = 0": [0, 0, 0, 143, 143, 147, 151, 151, 209, 406, 406, 406, 803, 803, 806, 870, 870, 870, 944, 944, 944, 1594, 1594, 1672, 1909, 1909, 1930], "ζ = 1/4": [49, 49, 84, 141, 141, 145, 148, 148, 197, 413, 420, 420, 798, 798, 807, 869, 873, 873, 942, 942, 948, 1573, 1573, 1679, 1913, 1913, 1928], "ζ = 1/2": [71, 71, 132, 137, 137, 146, 146, 149, 169, 420, 435, 435, 793, 793, 808, 868, 875, 875, 940, 940, 952, 1551, 1551, 1686, 1916, 1916, 1926]}}, "density_of_states": {"bin_width_cm-1": 100, "percent_of_modes": [8, 25, 0, 0, 11, 0, 0, 8, 14, 11, 0, 0, 0, 0, 0, 7, 4, 0, 0, 11]}, "mean_frequency_cm-1": 772, "mean_frequency_by_element_cm-1": {"Na": 143, "Sr": 123, "Rh": 167, "H": 1086}, "debye_temperature_of_the_mean_frequency_K": 1481, "widest_gap_cm-1": 599, "branch_groups": [{"branches": 8, "range_cm-1": [0, 162], "kinetic_energy_percent": {"Rh": 33, "Sr": 33, "Na": 32}}, {"branches": 1, "range_cm-1": [169, 209], "kinetic_energy_percent": {"Na": 44, "Sr": 35, "Rh": 21}}, {"branches": 3, "range_cm-1": [406, 450], "kinetic_energy_percent": {"H": 100}}, {"branches": 3, "range_cm-1": [792, 808], "kinetic_energy_percent": {"H": 99}}, {"branches": 3, "range_cm-1": [868, 875], "kinetic_energy_percent": {"H": 100}}, {"branches": 3, "range_cm-1": [940, 952], "kinetic_energy_percent": {"H": 99}}, {"branches": 3, "range_cm-1": [1551, 1686], "kinetic_energy_percent": {"H": 98}}, {"branches": 3, "range_cm-1": [1909, 1930], "kinetic_energy_percent": {"H": 100}}], "zero_point_energy_meV_per_atom": 143.6, "vibrational_free_energy_meV_per_atom": {"50 K": 143, "100 K": 142, "200 K": 134, "298 K": 121, "600 K": 57, "1000 K": -70}, "vibrational_entropy_J_per_K_mol_atoms": {"50 K": 1.5, "100 K": 4.8, "200 K": 10.4, "298 K": 14.7, "600 K": 25.4, "1000 K": 35.6}, "isochoric_heat_capacity_J_per_K_mol_atoms": {"50 K": 3.2, "100 K": 6.5, "200 K": 9.7, "298 K": 12.4, "600 K": 18.2, "1000 K": 21.6}, "isochoric_specific_heat_at_298_K_J_per_g_K": 0.507, "mean_on_site_force_constant_N_per_m": {"Na": 29, "Sr": 94, "Rh": 488, "H": 86}, "rms_displacement_along_one_axis_at_298_K_Å": {"Na": 0.141, "Sr": 0.097, "Rh": 0.089, "H": 0.169}, "rms_displacement_along_one_axis_at_0_K_Å": {"Na": 0.074, "Sr": 0.043, "Rh": 0.039, "H": 0.143}}, "ground_state": {"method": "r²SCAN", "program": "dft", "energy_above_hull_meV_per_atom": 0, "magnetic_order": "none"}, "notes_on_the_results": {"notes": ["The optical frequencies at Γ are without the shift of the longitudinal modes, which takes none above the highest.", "The zone's boundary is listed only where a wave doubles the cell. The softest mode there has 52% of its kinetic energy on Rh and 43% on Sr, and moves the atoms mostly across the wavevector. H moves furthest."]}, "run_times": {"this_property": ["r²SCAN single point, 5 runs (9 atoms, 256 k-points): 4 to 8 s each on 4 vCPUs (AMD EPYC), summing to 33 s.", "r²SCAN single point, 50 runs: from 8 s to 27 s (both of those: 36 atoms, 64 k-points) on 16 vCPUs, summing to 14 min.", "r²SCAN DFPT permittivity and Born charges with their ground state (9 atoms, 5×5×5 k-mesh, further k-points of its own for the field's response): 6 s on 4 vCPUs (AMD EPYC).", "phonopy, phonon spectrum and thermal properties from given force constants (9 atoms): 4 s on 4 vCPUs (AMD EPYC).", "phonopy, phonon density of states from given force constants (9 atoms): 4 s on 4 vCPUs (AMD EPYC).", "phonopy, phonon dispersion from given force constants (9 atoms): 3 s on 4 vCPUs (AMD EPYC).", "Together these used 3.8 vCPU-hours."]}}